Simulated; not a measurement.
{"formula": "Na2Er2O(BO3)2", "space_group": "P2_1/c", "property": "refractive index and optical absorption", "method": {"name": "r²SCAN by independent particles, moved to HSE06's gap, without excitons, local fields, phonons or spin–orbit coupling", "program": "our DFT code", "known_error": "We have no test with 4f electrons held in the core, and in our tests on 54 other crystals with direct gaps over 1.2 eV, it missed the refractive index measured below the gap by 3% on average."}, "notes": ["The 4f electrons of Er are held in the core, so every transition from or to them is missing, and the real crystal can absorb light below these onsets.", "The onsets share the error of HSE06's gap. In our tests on 19 crystals other than halides to which it gave over 6 eV, HSE06 missed the measured gap, mostly an edge of absorption, by 0.65 eV on average, and was usually too narrow.", "The remaining notes are on the crystal's structure and ground state.", "Er is calculated as trivalent, with its 4f electrons held in the core, so their moment and levels are left out. Its PAW file is pslibrary's, regenerated with an added f projector that was set by agreement with VASP.", "The gap in r²SCAN is usually too narrow, but the 4f levels that are left out, above all Pr's and Tb's, can really lie inside a wide gap, and make the real one narrower still."], "structure": {"cell": {"a": 10.5, "b": 6.155, "c": 10.132, "beta": 117.72}, "sites": [["Na", "4e", 0.0241, 0.058, 0.2611], ["Na", "4e", 0.111, 0.7333, 0.0495], ["Er", "4e", 0.3179, 0.0813, 0.9143], ["Er", "4e", 0.4848, 0.5391, 0.1831], ["B", "4e", 0.1857, 0.2481, 0.5818], ["B", "4e", 0.2933, 0.6528, 0.8522], ["O", "4e", 0.1029, 0.1639, 0.9443], ["O", "4e", 0.1332, 0.1461, 0.666], ["O", "4e", 0.1843, 0.7474, 0.8665], ["O", "4e", 0.335, 0.2354, 0.1339], ["O", "4e", 0.3525, 0.0447, 0.4146], ["O", "4e", 0.3517, 0.7414, 0.2713], ["O", "4e", 0.474, 0.6254, 0.5966]], "relaxed_in": "r²SCAN", "starting_structure": "a calculated one from the Materials Project"}, "values": {"refractive_index_at_long_wavelengths": 1.73, "electronic_permittivity": 3.0, "refractive_index_at_589_nm": 1.75, "refractive_index_at_589_nm_by_polarisation": {"at 59° from a": 1.74, "along b": 1.75, "at 31° from c": 1.77}, "birefringence_at_long_wavelengths": 0.028, "birefringence_at_589_nm": 0.029, "abbe_number": 60, "onset_of_direct_absorption_at_1_per_μm_eV": 6.41, "onset_above_band_gap_eV": 0.26, "onset_of_direct_absorption_at_10_per_μm_eV": 7.46, "direct_absorption_at_589_nm_per_μm": 0, "efficiency_of_an_ideal_solar_cell_0.5_μm_thick_by_direct_absorption_percent": 0.0}, "ground_state": {"method": "r²SCAN", "program": "our DFT code", "energy_above_hull_meV_per_atom": 0, "magnetic_order_without_4f_moments": "none"}, "notes_on_the_results": {"notes": ["Every transition is moved up by 1.04 eV, which makes the least direct gap 6.17 eV, as in HSE06. That is also its band gap, to within 0.02 eV.", "The transition across r²SCAN's least direct gap, at Γ, is weak: its Kane energy 2|p|²/m is 0.43 eV, as a mean over polarisations. That is summed over the 2 transitions within about 0.03 eV of the lowest. The first transition at that point whose mean Kane energy is 1 eV or more lies 1.37 eV higher.", "Some polarisation reaches 1 per μm at 6.25 eV, and at 6.53 eV all of them do, a spread of 0.28 eV. The first polarisation lies at 14° from c and the last along b, 90° apart.", "Up to 13 eV, the mean ε₂, smoothed by 0.1 eV, has a peak of 4.5 at 10.9 eV."]}, "run_times": {"this_property": ["Our DFT code, HSE06 single point with band energies (52 atoms, 12 k-points, bands at 8 k-points): 11 min on 16 vCPUs (AMD EPYC).", "Our DFT code, r²SCAN single point with independent-particle optics (52 atoms, 32 k-points, 16-point k-mesh for the optics, 350 bands, k·p interpolation between the k-points): 65 s on 16 vCPUs (AMD EPYC).", "Our DFT code, r²SCAN single point with independent-particle optics (52 atoms, 32 k-points, 1 k-point for the optics, 129 empty bands): 34 s on 16 vCPUs (AMD EPYC).", "Together these used 3.3 vCPU-hours."]}}